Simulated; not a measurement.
{"formula": "Ca2LaInTe4", "space_group": "P2/m", "property": "lattice thermal conductivity", "of": {"temperature_K": 300}, "method": {"name": "the phonons' Boltzmann equation with three-phonon, four-phonon and isotope scattering but none by electrons, and wave-like tunnelling between branches, on forces from r²SCAN+rVV10", "program": "The DFT code, phono3py 4.13 and FourPhonon 1.3, with our own scripts for the force constants", "known_error": "In our test of r²SCAN near 300 K on 44 crystals that are bonded in three dimensions, it lay typically 13% above single crystals' measured values and 50% above polycrystals', and one in ten was off by a factor of 2. None of those was a metal or a magnet, or held hydrogen."}, "notes": ["The crystal is taken as perfectly ordered, and any mixing of its elements on one kind of site, as in a solid solution, would usually lower the conductivity, and greatly if their masses differ widely.", "The conductivity is a mean over directions, for the perfect lattice as it is at 0 K, whether or not that survives to this temperature.", "The force constants were fitted to the forces in 178 randomly displaced supercells, without the long-range forces of Born charges, which need a gap.", "The strongest bonds set the cubic forces' share, which says little of a loosely held atom.", "The carriers' medians are weighted by the heat that each mode carries, and that of the free path needn't be the product of the other two. These medians follow whichever modes still carry the heat, so more scattering can raise them.", "Branches are counted from the lowest at each wavevector.", "The phonons' mesh has 1,377 wavevectors, and a listed mode's share of the heat is that of all its equivalent wavevectors together. The modes nearest Γ also stand for the longer waves that the mesh misses, so their shares, and those of the lowest frequencies, depend on the mesh.", "Tunnelling between branches is in the conductivity, and is left out of the shares of the heat and of the medians.", "An element's sites are numbered in the order in which the structure lists them.", "The heat capacity and the diffusivity too are the vibrations' alone.", "The supercells' electrons are smeared by 0.2 eV, which weakens any anomaly that comes from the Fermi surface.", "Wavevectors q are in the reciprocal axes of the conventional cell.", "The values leave out spin–orbit coupling."], "caution": "The crystal's structure or ground state is in some doubt; see the notes after the results.", "structure": {"cell": {"a": 7.801, "b": 4.573, "c": 8.038, "beta": 108.82}, "sites": [["Ca", "1a", 0, 0, 0], ["Ca", "1f", 0, 0.5, 0.5], ["La", "1e", 0.5, 0.5, 0], ["In", "1g", 0.5, 0, 0.5], ["Te", "2m", 0.2448, 0, 0.7522], ["Te", "2n", 0.2397, 0.5, 0.2377]], "relaxed_in": "r²SCAN+rVV10", "starting_structure": "a calculated one from the Alexandria database"}, "values": {"conductivity_W_per_m_K": 2.7, "conductivity_by_axis_W_per_m_K": {"a": 2.7, "b": 2.9, "c": 2.7}, "principal_conductivities_W_per_m_K": [2.4, 2.9, 2.9], "isotopically_pure_conductivity_W_per_m_K": 2.8, "conductivity_in_100_nm_grains_W_per_m_K": 2.0, "conductivity_by_axis_within_one_100_nm_grain_W_per_m_K": {"a": 2.0, "b": 2.2, "c": 2.0}, "frequency_below_which_heat_is_carried_in_100_nm_grains_cm-1": {"50%": 45, "90%": 88}, "percent_of_heat_by_the_lowest_three_branches_in_100_nm_grains": 65, "lattice_thermal_diffusivity_mm2_per_s": 2.3, "isochoric_heat_capacity_MJ_per_m3_K": 1.19, "heat_carriers": {"median_free_path_nm": 23, "median_speed_km_per_s": 1.5, "median_lifetime_ps": 12, "percent_of_heat_capacity_that_carries_half_the_heat": 3.0}, "frequency_below_which_heat_is_carried_cm-1": {"50%": 38, "90%": 78}, "percent_of_heat_by_frequency_cm-1": {"0 to 20": 18, "20 to 40": 34, "40 to 60": 30, "60 to 80": 8, "80 to 100": 4, "100 to 120": 3, "over 120": 2}, "percent_of_heat_by_branch": {"1": 31, "2": 23, "3": 18, "4": 7, "5": 5, "6": 2, "7 to 24": 14}, "modes_that_carry_the_most_heat": [{"branch": 1, "at": "q = (0, 1/17, 1/9)", "equivalent_wavevectors": 4, "frequency_cm-1": 10, "speed_km_per_s": 1.5, "lifetime_ps": 300, "percent_of_heat": 1.8}, {"branch": 1, "at": "q = (1/9, 1/17, 0)", "equivalent_wavevectors": 4, "frequency_cm-1": 10, "speed_km_per_s": 1.6, "lifetime_ps": 270, "percent_of_heat": 1.7}, {"branch": 1, "at": "q = (0, 1/17, 0)", "equivalent_wavevectors": 2, "frequency_cm-1": 6, "speed_km_per_s": 1.4, "lifetime_ps": 440, "percent_of_heat": 1.2}, {"branch": 3, "at": "q = (1/9, 0, 0)", "equivalent_wavevectors": 2, "frequency_cm-1": 16, "speed_km_per_s": 3.1, "lifetime_ps": 74, "percent_of_heat": 1.2}, {"branch": 3, "at": "q = (0, 0, 1/9)", "equivalent_wavevectors": 2, "frequency_cm-1": 16, "speed_km_per_s": 3.2, "lifetime_ps": 63, "percent_of_heat": 1.0}, {"branch": 2, "at": "q = (0, 1/17, 1/9)", "equivalent_wavevectors": 4, "frequency_cm-1": 14, "speed_km_per_s": 3.4, "lifetime_ps": 27, "percent_of_heat": 0.8}, {"branch": 2, "at": "q = (1/9, 1/17, 0)", "equivalent_wavevectors": 4, "frequency_cm-1": 15, "speed_km_per_s": 3.4, "lifetime_ps": 26, "percent_of_heat": 0.8}, {"branch": 2, "at": "q = (1/9, 0, −1/9)", "equivalent_wavevectors": 2, "frequency_cm-1": 8, "speed_km_per_s": 1.4, "lifetime_ps": 230, "percent_of_heat": 0.8}], "heat_capacity_weighted_anharmonic_linewidth_percent_of_frequency": 1.8, "cubic_forces_at_classical_thermal_displacements_percent_of_harmonic": 22, "four_phonon_percent_of_heat_carrying_phonons_scattering": 13, "tunnelling_percent_of_conductivity": 4}, "ground_state": {"method": "r²SCAN+rVV10", "program": "dft", "energy_above_hull_meV_per_atom": 100, "magnetic_order": "none"}, "notes_on_the_results": {"notes": ["The direction of the lowest principal value lies 35° from the normal to b and c.", "In r²SCAN+rVV10 the crystal has no gap, or one of under 0.1 eV. Heat that electrons carry, which is most of a good metal's, is left out, and so is their scattering of phonons. In our test, InAs, InSb and black phosphorus, whose calculated gaps are under 0.1 eV, came within 13% of their measured conductivities. Cu, TiC and θ-TaN came within 15% of the lattice's part in published calculations that have that scattering, but W was 4 times as high. Al was about 2 to 3.5 times as high as published even without it. TiN, HfN, TaC and NbC, which were checked for their high values, were 4 to 9 times as high as published lattice parts.", "The conductivity would be 19% higher without four-phonon scattering, and unchanged in the relaxation-time approximation.", "Our own correction for the longest sound waves, which phono3py's mesh samples poorly, gives 6% of the conductivity.", "The grains' walls are taken to scatter every phonon. The conductivity in grains includes 0.10 W/(m K) of tunnelling, which was calculated again with the walls' scattering added to the modes' widths. The values by axis within one grain include tunnelling.", "Tunnelling isn't calculated again for the mean values without four-phonon scattering and with one isotope of each element, but is held at 0.10 W/(m K).", "By the fitted force constants, the lowest optical mode at Γ is 44 cm⁻¹, with 55% of its kinetic energy on Te (28% on Te1 and 26% on Te2), 23% on In and 16% on La; and the lowest mode of the waves that double the cell, at q = (1/2, 0, 1/2), is 29 cm⁻¹, with 63% of its kinetic energy on Te (54% on Te1) and 29% on La. Under 40 cm⁻¹ the fit can be off by tens of cm⁻¹, and can hide a weak instability. A mode can be low because its atoms are heavy, so these shares needn't show which atom is held most loosely.", "A separate calculation of its harmonic spectrum, by frozen waves, found no imaginary mode at its own wavevectors.", "The remaining notes are on the crystal's structure and ground state.", "The ground state's bands, in r²SCAN+rVV10, touch or overlap only slightly, and that functional can close a real gap."]}, "run_times": {"this_property": ["Drawing of randomly displaced supercells: 1 s on 4 vCPUs (AMD EPYC).", "r²SCAN+rVV10 single point, 182 runs: from 11 s (24 atoms, 18 k-points) to 67 s (40 atoms, 18 k-points) on 16 vCPUs, summing to 74 min.", "phono3py and FourPhonon, phonon Boltzmann transport with three-phonon scattering and randomly sampled four-phonon processes, after a fit of force constants to given forces (8 atoms, 1,377 three-phonon q-points): 5.0 min on 16 vCPUs (AMD EPYC).", "Together these used 21 vCPU-hours."]}}